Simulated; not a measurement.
{"formula": "BaCa3Te4", "space_group": "P6_3/mmc", "property": "electronic permittivity and Born charges", "method": {"name": "HSE06 perturbation theory, with the ions held, on the structure from r²SCAN+rVV10", "program": "dft", "known_error": "In our tests of HSE06 on 19 crystals without moments, the electronic permittivity was typically 2% from the measured one, and at worst 35% too low."}, "notes": ["The indices and the reflectance, at normal incidence, hold well below the gap and above the vibrations, and the polarisability is by Clausius and Mossotti's relation. A single permittivity is a mean over directions, and the single index and the reflectance follow from the mean electronic permittivity. The principal indices are listed lowest first, and the birefringence is their spread.", "Tensors have x along a and y in the plane of a and b, and a Born tensor is that of the atom at its site's listed position, with a row for each direction of the field. An element's sites are numbered in the structure's order.", "The structure's stability wasn't tested in HSE06.", "The values leave out spin–orbit coupling.", "The remaining notes are on the crystal's structure and ground state.", "The gap in r²SCAN+rVV10 is typically 20 to 30% too narrow, by our tests.", "With spin–orbit coupling a gap in r²SCAN+rVV10 is usually too narrow, so it needn't be nearer the real one than the gap without."], "structure": {"cell": {"a": 4.573, "c": 30.438}, "sites": [["Ba", "2c", "1/3", "2/3", 0.25], ["Ca", "2a", 0, 0, 0], ["Ca", "4f", "1/3", "2/3", 0.6185], ["Te", "4e", 0, 0, 0.1772], ["Te", "4f", "1/3", "2/3", 0.0593]], "relaxed_in": "r²SCAN+rVV10", "starting_structure": "a calculated one from the Alexandria database"}, "values": {"electronic_permittivity": 5.72, "refractive_index": 2.39, "principal_refractive_indices": [2.371, 2.371, 2.435], "birefringence": 0.063, "reflectance_below_the_gap": 0.168, "electronic_polarisability_Å3_per_formula_unit": 40.2, "electronic_permittivity_tensor": [[5.62, 0, 0], [0, 5.62, 0], [0, 0, 5.93]], "born_charges_e": [{"site": "Ba", "mean": 2.4, "tensor": [[2.17, 0, 0], [0, 2.17, 0], [0, 0, 2.87]]}, {"site": "Ca1", "mean": 2.39, "tensor": [[2.4, 0, 0], [0, 2.4, 0], [0, 0, 2.37]]}, {"site": "Ca2", "mean": 2.36, "tensor": [[2.39, 0, 0], [0, 2.39, 0], [0, 0, 2.3]]}, {"site": "Te1", "mean": -2.37, "tensor": [[-2.27, 0, 0], [0, -2.27, 0], [0, 0, -2.56]]}, {"site": "Te2", "mean": -2.39, "tensor": [[-2.4, 0, 0], [0, -2.4, 0], [0, 0, -2.37]]}]}, "ground_state": {"method": "r²SCAN+rVV10", "program": "dft", "energy_above_hull_meV_per_atom": 31, "magnetic_order": "none"}, "run_times": {"this_property": ["HSE06 single point (16 atoms, 16 k-points): 24 s on 16 vCPUs (AMD EPYC).", "HSE06 DFPT permittivity and Born charges with their ground state (16 atoms, 16 k-points, further k-points of its own for the field's response): 2.4 min on 32 vCPUs (Intel Xeon).", "Together these used 83 vCPU-minutes."]}}